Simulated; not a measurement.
{"formula": "Nd4GeO8", "space_group": "Pnma", "property": "orbital make-up of the electronic states", "method": {"name": "r²SCAN, with Löwdin's projections of the states", "program": "our DFT code", "known_error": "In our tests on 61 crystals, our DFT code and VASP agreed within 0.05 eV on a centre and 1 point on a share nine times in ten, but another choice of orbitals often changes a share by 10 to 60% of itself, and typically moves a centre by 0.1 eV, or by 0.3 for an early metal's d and 0.7 for a metal's p."}, "notes": ["Our DFT code projects the states on free atoms' orbitals, made orthogonal by Löwdin's method, and our own script averages over energy, so counts and shares are approximate.", "A shell's centre is the mean energy of the middle 80% of its filled states, over all its element's atoms, and its marks are the means around their 10% and 90% points. Its count includes its share of the bonds, so a formally empty shell has one too.", "What a shell has below the lowest energy that is counted, as in the 2s bands of N, O and F, is left out, so its count can be short.", "Energies are from the valence-band top, and states are counted down to −12 eV, or −17 for Ge 4s. A shell may have gaps between its marks, so its centre is a mean and needn't be a level. Weight in a distant band can pull a mark far out, and the centre too.", "The shares of the highest filled and the lowest empty state are means over any states that are degenerate with them. Those within 0.3 eV can differ, since a flatter band nearby can outweigh that state.", "The d shell of Nd is wide enough to take in part of the neighbours' states, so its weight in the filled states can be too high.", "The remaining notes are on the crystal's structure and ground state.", "A measured crystal that otherwise matches it is reported with a distortion to a lower symmetry, which the calculated one lacks.", "Nd is calculated as trivalent, with its 4f electrons held in the core, so their moment and levels are left out. Its PAW file is pslibrary's, regenerated with an added f projector that was set by agreement with VASP.", "The gap in r²SCAN is usually too narrow, but the 4f levels that are left out, above all Pr's and Tb's, can really lie inside a wide gap, and make the real one narrower still."], "caution": "Some of these results are doubtful; see the notes after them.", "structure": {"cell": {"a": 18.045, "b": 7.49, "c": 5.763}, "sites": [["Nd", "4c", 0.014, 0.25, 0.0189], ["Nd", "4c", 0.2181, 0.25, 0.0432], ["Nd", "8d", 0.1029, 0.009, 0.5225], ["Ge", "4c", 0.3083, 0.25, 0.5103], ["O", "4c", 0.1162, 0.25, 0.2712], ["O", "4c", 0.1259, 0.25, 0.7786], ["O", "4c", 0.3382, 0.25, 0.8021], ["O", "4c", 0.3826, 0.25, 0.3072], ["O", "8d", 0.006, 0.5193, 0.2585], ["O", "8d", 0.2446, 0.5615, 0.9299]], "relaxed_in": "r²SCAN", "starting_structure": "a measured one from the Crystallography Open Database"}, "values": {"filled_shells": {"Nd 5d": {"electrons_per_atom": 1.2, "centre_eV": -2.16, "lower_mark_eV": -3.7, "upper_mark_eV": -0.9}, "Ge 4s": {"electrons_per_atom": 0.6, "centre_eV": -6.9, "lower_mark_eV": -9.2, "upper_mark_eV": -6.6}, "Ge 4p": {"electrons_per_atom": 1.0, "centre_eV": -4.1, "lower_mark_eV": -4.5, "upper_mark_eV": -2.8}, "O 2p": {"electrons_per_atom": 4.9, "centre_eV": -1.83, "lower_mark_eV": -3.9, "upper_mark_eV": -0.5}}, "shares_within_0.3_eV_of_the_valence_band_top_percent": {"O 2p": 93, "Nd 5d": 4, "the rest": 4}, "shares_within_0.3_eV_of_the_conduction_band_bottom_percent": {"Ge 4s": 14, "O 2p": 12, "Nd 5d": 11, "Ge 4p": 2, "the rest": 61}, "shares_of_the_highest_filled_state_percent": {"O 2p": 94, "Nd 5d": 3, "the rest": 3}, "shares_of_the_lowest_empty_state_percent": {"Ge 4s": 14, "O 2p": 9, "Nd 5d": 6, "Ge 4p": 1, "the rest": 70}}, "ground_state": {"method": "r²SCAN", "program": "our DFT code", "energy_above_hull_meV_per_atom": 0, "magnetic_order_without_4f_moments": "none"}, "notes_on_the_results": {"notes": ["The rest of the states lies in shells that aren't named, such as most elements' outer s, or in no orbital, as between the atoms. At the conduction-band bottom it is so large that the named shells are a poor description. Most metals' empty p shells aren't projected on, so their neighbours' counts and shares take in part of that weight.", "The remaining notes are on the crystal's structure and ground state.", "The crystal's relaxation began in space group Pmc2_1 with 52 atoms in the primitive cell, and ended within 0.03 Å of the higher symmetry of space group Pnma."]}, "run_times": {"this_property": ["Our DFT code, r²SCAN single point with density of states (52 atoms, 60 k-points, 240-point k-mesh for the density of states): 3.3 min on 16 vCPUs (AMD EPYC)."]}}